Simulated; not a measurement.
{"formula": "YNi2Ga3", "space_group": "P6/mmm", "property": "Bader charges", "method": {"name": "r²SCAN, with Bader's analysis of the density", "program": "our DFT code", "known_error": "In our tests on over 100 crystals, our DFT code's and VASP's mean charges of an element differed by 0.01 e in the median, and by about 0.3 e at most, in perchlorates, where our DFT code's match a calculation with all the electrons."}, "notes": ["Sites are numbered by element in the order of the structure's list, and are given only where an element's atoms differ by 0.05 e or more.", "A Bader charge is not an oxidation state: in a salt it's usually smaller, and in an alloy it also counts how the atoms share the space.", "Our own script averages the atoms' charges, and gives any maximum of the density on a bond between two like atoms of a non-metal or metalloid to those atoms.", "Electrons between the atoms, as in an electride, count as an atom's unless the density has a maximum there."], "caution": "The crystal's structure or ground state is in some doubt; see the notes after the results.", "structure": {"cell": {"a": 9.304, "c": 3.771}, "sites": [["Y", "1a", 0, 0, 0], ["Y", "2d", "1/3", "2/3", 0.5], ["Ni", "6k", 0.2878, 0, 0.5], ["Ga", "3f", 0.5, 0, 0], ["Ga", "6l", 0.1839, 0.3678, 0]], "relaxed_in": "r²SCAN", "starting_structure": "a calculated one from the Materials Project"}, "values": {"mean_charges_e": {"Y": 1.66, "Ni": -0.48, "Ga": -0.24}, "charges_of_unlike_sites_e": {"Y1": 1.73, "Y2": 1.63}, "mean_basin_volumes_Å3": {"Y": 15.7, "Ni": 15.0, "Ga": 16.2}}, "ground_state": {"method": "r²SCAN", "program": "our DFT code", "energy_above_hull_meV_per_atom": 110, "magnetic_order": "none"}, "notes_on_the_results": {"notes": ["The remaining notes are on the crystal's structure and ground state.", "Another structure of this formula, one from OQMD in space group P6/mmm too but with its atoms arranged differently, lies 101 meV per atom below the crystal."]}, "run_times": {"this_property": ["Our DFT code, r²SCAN single point with Bader charges (18 atoms, 351 k-points): 75 s on 4 vCPUs (Intel Xeon)."]}}